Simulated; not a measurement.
{"formula": "MgAgZnGa2", "space_group": "Cmcm", "property": "electric field gradients and quadrupole couplings", "method": {"name": "r²SCAN", "program": "dft", "known_error": "In our tests on 74 crystals, 83 quadrupole couplings of various elements lay typically 10% from the measured ones, and within 25% four times in five, though small ones can be far off."}, "notes": ["The gradients are for atoms at rest. Vzz is the tensor's principal value of largest size. A coupling is the size of eQVzz/h, for the isotope's tabulated quadrupole moment Q (Stone, IAEA, INDC(NDS)-0833, 2021)."], "caution": "Some of these results are doubtful; see the notes after them.", "values": {"sites": {"Mg": {"Vzz_1e21_V_per_m2": 0.95, "asymmetry": 0.92, "isotope": "25Mg", "quadrupole_coupling_size_MHz": 4.57, "highest_NQR_line_MHz": 1.22}, "Ag": {"Vzz_1e21_V_per_m2": 4.65, "asymmetry": 0.81}, "Zn": {"Vzz_1e21_V_per_m2": 1.05, "asymmetry": 0.9, "isotope": "67Zn", "quadrupole_coupling_size_MHz": 3.09, "highest_NQR_line_MHz": 0.831}, "Ga": {"Vzz_1e21_V_per_m2": 3.84, "asymmetry": 0.57, "Vzz_axis": "at 72° to its shortest bond (to Zn)", "isotope": "69Ga", "quadrupole_coupling_size_MHz": 15.9, "highest_NQR_line_MHz": 8.37}}}, "structure": {"cell": {"a": 3.976, "b": 9.285, "c": 9.458}, "sites": [["Mg", "4c", 0, 0.4246, 0.25], ["Ag", "4a", 0, 0, 0], ["Zn", "4c", 0, 0.1321, 0.25], ["Ga", "8f", 0, 0.281, 0.5945]], "relaxed_in": "r²SCAN", "starting_structure": "a calculated one from the Alexandria database"}, "ground_state": {"method": "r²SCAN", "program": "dft", "energy_above_hull_meV_per_atom": 99, "magnetic_order": "none"}, "notes_on_the_results": {"notes": ["By Löwdin's projections, Ga's p orbital along the axis of Vzz holds 0.84 electrons, and the two across it 0.93 each on average. These counts move charge from anions to cations, so they compare only between sites with like neighbours, and to about 0.03 electron. In our tests an imbalance of under 0.2 electron followed the gradient poorly.", "At Mg, Ag and Zn, a coarser mesh of k-points may change the gradient by up to a quarter, or by 0.04 × 10²¹ V/m² where it is small.", "Where the asymmetry is near 1, Vzz's sign and axis say little."]}, "run_times": {"this_property": ["r²SCAN single point with electric field gradients, 2 runs (10 atoms): 17 s (1,176 k-points) and 28 s (2,520 k-points) on 16 vCPUs (AMD EPYC).", "r²SCAN single point (10 atoms, 640 k-points): 14 s on 16 vCPUs (AMD EPYC).", "Together these used 16 vCPU-minutes."]}}